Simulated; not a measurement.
{"formula": "Au6Sn2Ge", "space_group": "C2/m", "property": "orbital make-up of the electronic states", "method": {"name": "r²SCAN, with Löwdin's projections of the states", "program": "our DFT code", "known_error": "In our tests on 61 crystals, our DFT code and VASP agreed within 0.05 eV on a centre and 1 point on a share nine times in ten, but another choice of orbitals often changes a share by 10 to 60% of itself, and typically moves a centre by 0.1 eV, or by 0.3 for an early metal's d and 0.7 for a metal's p."}, "notes": ["Our DFT code projects the states on free atoms' orbitals, made orthogonal by Löwdin's method, and our own script averages over energy, so counts and shares are approximate.", "A shell's centre is the mean energy of the middle 80% of its filled states, over all its element's atoms, and its marks are the means around their 10% and 90% points. Its count includes its share of the bonds, so a formally empty shell has one too.", "Energies are from the Fermi level, and states are counted down to −12 eV, or −17 for Sn 5s, Sn 5p, Ge 4s and Ge 4p. A shell may have gaps between its marks, so its centre is a mean and needn't be a level. Weight in a distant band can pull a mark far out, and the centre too.", "Densities of states are of both spins, and are converged to about 5%, except beside narrow peaks and in dips. Those at the Fermi level are averaged over about 0.1 eV, so beside a steep edge they take in its tail.", "The rest of the states lies in shells that aren't named, such as most elements' outer s, or in no orbital, as between the atoms. Most metals' empty p shells aren't projected on, so their neighbours' counts and shares take in part of that weight.", "These states are calculated without spin–orbit coupling, which would split Au 5d and Sn 5p."], "values": {"filled_shells": {"Au 5d": {"electrons_per_atom": 9.7, "centre_eV": -4.61, "lower_mark_eV": -6.1, "upper_mark_eV": -2.9}, "Sn 5s": {"electrons_per_atom": 1.7, "centre_eV": -7.18, "lower_mark_eV": -10.1, "upper_mark_eV": -1.5}, "Sn 5p": {"electrons_per_atom": 2.6, "centre_eV": -3.81, "lower_mark_eV": -7.5, "upper_mark_eV": -0.7}, "Ge 4s": {"electrons_per_atom": 1.7, "centre_eV": -8.68, "lower_mark_eV": -11.1, "upper_mark_eV": -1.6}, "Ge 4p": {"electrons_per_atom": 2.8, "centre_eV": -4.26, "lower_mark_eV": -7.4, "upper_mark_eV": -0.6}}, "states_at_the_fermi_level_per_eV_per_atom": 0.35, "mean_states_per_eV_per_atom_in_ranges_from_the_fermi_level": {"−1.5 to 0 eV": 0.34, "−0.3 to 0 eV": 0.33, "0 to 0.3 eV": 0.34, "0 to 1.5 eV": 0.35}, "shares_at_the_fermi_level_percent": {"Sn 5p": 26, "Au 5d": 19, "Ge 4p": 16, "Sn 5s": 7, "Ge 4s": 3, "the rest": 30}, "states_at_the_fermi_level_per_eV_per_atom_of_its_element": {"Au 5d": 0.1, "Sn 5s": 0.1, "Sn 5p": 0.4, "Ge 4s": 0.084, "Ge 4p": 0.5}}, "structure": {"cell": {"a": 17.063, "b": 3.73, "c": 6.351, "beta": 110}, "sites": [["Au", "4i", 0.1103, 0, 0.8166], ["Au", "4i", 0.2621, 0, 0.1863], ["Au", "4i", 0.471, 0, 0.6818], ["Sn", "4i", 0.1614, 0, 0.4442], ["Ge", "2a", 0, 0, 0]], "relaxed_in": "r²SCAN", "starting_structure": "a calculated one from the Alexandria database"}, "ground_state": {"method": "r²SCAN", "program": "our DFT code", "energy_above_hull_meV_per_atom": 110, "magnetic_order": "none"}, "notes_on_the_results": {"notes": ["Within 1.5 eV of the Fermi level the density of states, per eV and atom and averaged over about 0.1 eV, is highest (0.41) at the lower end of that range. Within 1.5 eV of the Fermi level it is lowest (0.29) at −0.45 eV."]}, "run_times": {"this_property": ["Our DFT code, r²SCAN single point with density of states (9 atoms, 600 k-points, 3,564-point k-mesh for the density of states): 98 s on 16 vCPUs (Intel Xeon)."]}}